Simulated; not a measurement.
{"formula": "C22H20CuN4O6", "space_group": "P-1", "property": "relaxed structure and formation energy", "method": {"name": "r²SCAN+rVV10", "program": "dft", "known_error": "On molecular and organic crystals with hydrogen in our tests, none with a Hubbard U, it put 14 formation energies 0.1 eV per atom below their measured enthalpies, and made volumes 5% too small, on average. Its competing phases and elements may have used one too. Put on one zero, their energies agreed within 0.13 meV per atom in nine of ten, but about one magnetic run in fifty ended in another state."}, "notes": ["The hull is built from a list of measured and predicted phases of these elements, in the same method. Most of those were relaxed by a learned potential and then loosely by DFT, which in a few left the potential's cell as it was.", "In our tests the cohesive energies of 22 transition metals missed by 0.4 eV per atom on average, and a compound carries its elements' errors in proportion.", "The formation energy leaves out zero-point energy, which matters with so much hydrogen.", "An organic compound can lie far above the hull and still keep, since its bonds change only over high barriers.", "The groups are judged by their atoms' distances, and leave out bonds to metals.", "A label such as N1 counts that element's sites, in the structure's order.", "The formation energy is relative to N₂ molecules, H₂ molecules, fcc Cu, graphite and O₂ molecules.", "Our list of phases has no other structure of this formula, so none was compared.", "r²SCAN binds monovalent Cu in oxides too weakly against divalent Cu and the metal, by about 0.1 eV for each Cu atom in our test against measurement. So it makes Cu₂O unstable against CuO and Cu, though the real one is stable.", "Without a U, the gap in r²SCAN+rVV10 of a compound with moments on an open d shell can be several times too narrow.", "r²SCAN+rVV10 can choose the wrong magnetic order, or give one to a crystal that really has none."], "caution": "Some of these results are doubtful; see the notes after them.", "structure": {"cell": {"a": 5.247, "b": 9.942, "c": 10.73, "alpha": 66.53, "beta": 75.11, "gamma": 87.49}, "sites": [["N", "2i", 0.1979, 0.8034, 0.5763], ["N", "2i", 0.2176, 0.8346, 0.9821], ["H", "2i", 0.0209, 0.8129, 0.8472], ["H", "2i", 0.2034, 0.5802, 0.854], ["H", "2i", 0.2413, 0.5445, 0.3441], ["H", "2i", 0.2474, 0.0983, 0.3129], ["H", "2i", 0.3005, 0.4594, 0.5147], ["H", "2i", 0.3402, 0.3821, 0.8762], ["H", "2i", 0.4466, 0.8416, 0.1111], ["H", "2i", 0.502, 0.0271, 0.3979], ["H", "2i", 0.4922, 0.4186, 0.3749], ["H", "2i", 0.4732, 0.9862, 0.2555], ["Cu", "1a", 0, 0, 0], ["C", "2i", -0.0017, 0.7968, 0.4149], ["C", "2i", 0.0668, 0.165, 0.7203], ["C", "2i", 0.1016, 0.3213, 0.4613], ["C", "2i", 0.1576, 0.7625, 0.9101], ["C", "2i", 0.1872, 0.8704, 0.4453], ["C", "2i", 0.2645, 0.6319, 0.9142], ["C", "2i", 0.2943, 0.4442, 0.4206], ["C", "2i", 0.3635, 0.0032, 0.3484], ["C", "2i", 0.3989, 0.7812, 0.0546], ["C", "2i", 0.4451, 0.5711, 0.9942], ["C", "2i", 0.483, 0.3477, 0.938], ["O", "2i", 0.0114, 0.6801, 0.6368], ["O", "2i", 0.0573, 0.9551, 0.1808], ["O", "2i", 0.2238, 0.2426, 0.7363]], "relaxed_in": "r²SCAN+rVV10", "before_relaxation": {"source": "a measured one from the Crystallography Open Database", "space_group": "P-1", "cell": {"a": 5.738, "b": 9.471, "c": 10.852, "alpha": 64.25, "beta": 80.46, "gamma": 89.86}, "sites": [["N", "2i", 0.188, 0.8117, 0.572], ["N", "2i", 0.2036, 0.8313, 0.9879], ["H", "2i", 0.0298, 0.7862, 0.866], ["H", "2i", 0.217, 0.5735, 0.8714], ["H", "2i", 0.2712, 0.5223, 0.3603], ["H", "2i", 0.295, 0.0932, 0.2906], ["H", "2i", 0.307, 0.4379, 0.5154], ["H", "2i", 0.3741, 0.3719, 0.8876], ["H", "2i", 0.4185, 0.8357, 0.1053], ["H", "2i", 0.4381, 0.0386, 0.4126], ["H", "2i", 0.4411, 0.3861, 0.4054], ["H", "2i", 0.487, 0.9722, 0.3021], ["Cu", "1a", 0, 0, 0], ["C", "2i", 0.0099, 0.8067, 0.4084], ["C", "2i", 0.0455, 0.1529, 0.7294], ["C", "2i", 0.0995, 0.31, 0.4657], ["C", "2i", 0.1494, 0.7524, 0.9183], ["C", "2i", 0.1865, 0.8765, 0.4398], ["C", "2i", 0.2622, 0.6247, 0.9209], ["C", "2i", 0.2964, 0.4237, 0.434], ["C", "2i", 0.3672, 0.0063, 0.3539], ["C", "2i", 0.3771, 0.7818, 0.0571], ["C", "2i", 0.4406, 0.5703, 0.9949], ["C", "2i", 0.4982, 0.344, 0.9368], ["O", "2i", 0.0019, 0.6878, 0.6348], ["O", "2i", 0.0898, 0.9616, 0.1719], ["O", "2i", 0.2055, 0.2207, 0.747]]}}, "values": {"formation_energy_eV_per_atom": -0.193, "energy_above_hull_meV_per_atom": 260, "cohesive_energy_eV_per_atom": 5.04, "band_gap_eV": 1.75, "gap_is_direct": false, "least_direct_gap_eV": 1.8, "density_g_per_cm3": 1.68, "volume_Å3_per_atom": 9.34, "magnetic_order": "ferromagnetic", "kind_of_order_is_decided_in_this_method": false, "net_moment_μB_per_formula_unit": 1.0, "covalent_groups_of_non_metals_per_formula_unit": {"C6H6NO3": 2, "C10H8N2": 1}, "dimensions_of_bonding": 1, "is_polar": false, "nearest_neighbours_Å": {"H–C": 1.08, "C–O": 1.24, "N–C": 1.31, "C–C": 1.37, "Cu–O": 1.91}, "neighbours": {"N1": "1 C at 1.31 Å and 1 O at 1.42 Å (C–N–O 105°)", "N2": "2 C at 1.34 Å (118° apart) and 1 Cu at 2.00 Å", "H1, H2, H3, H4, H5, H6, H7, H8, H9 and H10": "1 C at 1.08 to 1.09 Å", "Cu": "2 O at 1.91 Å and 2 N at 2.00 Å [CuO₂N₂ square]", "C1 and C10": "3 C at 1.37 to 1.47 Å", "C2": "2 O at 1.24 and 1.30 Å (124° apart) and 1 C at 1.47 Å", "C3": "1 O at 1.34 Å and 2 C at 1.37 and 1.47 Å", "C4 and C9": "1 H at 1.08 Å, 1 N at 1.34 Å and 1 C at 1.38 Å (N–C–C 122°)", "C5": "1 N at 1.31 Å and 2 C at 1.43 and 1.48 Å", "C6 and C11": "1 H at 1.08 Å and 2 C at 1.38 to 1.40 Å (C–C–C 120°)", "C7 and C8": "3 H at 1.09 Å and 1 C at 1.47 to 1.48 Å", "O1": "1 C at 1.34 Å and 1 N at 1.42 Å (C–O–N 109°)", "O2": "1 C at 1.30 Å and 1 Cu at 1.91 Å (C–O–Cu 115°)", "O3": "1 C at 1.24 Å"}, "lowest_mixture_of_other_formulas": [{"formula": "C", "share_of_atoms": 0.396}, {"formula": "(NH4)2CO3·H2O", "space_group": "Pnma", "share_of_atoms": 0.321, "formation_energy_eV_per_atom": -0.855, "structure_is_from": "OQMD"}, {"formula": "NH3·H2O", "space_group": "Pbca", "share_of_atoms": 0.264, "formation_energy_eV_per_atom": -0.675}, {"formula": "Cu", "share_of_atoms": 0.019}], "energy_above_that_mixture_meV_per_atom": 260}, "measured": ["Measured at 298 K: a = 5.738 Å, b = 9.471 Å, c = 10.852 Å, α = 64.25°, β = 80.46° and γ = 89.86° (Wang et al., CrystEngComm, 2007; COD 7202570). The relaxed volume is 5.2% smaller. In the measured cell, the relaxed fractional coordinates put every atom but H within 0.21 Å of its measured place, and every H within 0.49 Å. A measured place of H is often rough, above all where it was found with X-rays, which hardly see H and put it too near the atom that it is bonded to. One C atom's 2 nearest C in the measured crystal lie at a mean of 1.42 Å, and in the relaxed one the same atoms lie at a mean of 1.46 Å. One C atom's nearest O in the measured crystal lies at 1.31 Å, and in the relaxed one those two lie 1.34 Å apart. Either the calculation or the measurement may be at fault, since published coordinates are often much less sure than the cell."], "notes_on_the_results": {"notes": ["DFT reaches this structure both by itself and after a learned potential has taken the relaxation's first steps. No distortion of lower symmetry was looked for, except any that an order of spins or orbitals brings, so the crystal may be unstable against one.", "Another state ties with parallel spins, which are shown by convention.", "The lowest orders that were compared lie within 1 meV per magnetic atom of each other, so in this method the crystal would order only below about 10 K, if at all, unless other pairs of spins couple more strongly.", "Its volume ends 5% smaller and its cell's a ends 9% shorter than in the measured structure from which it began. The calculation leaves out thermal and zero-point expansion.", "The strongest bonds, judged by their lengths, form chains, and the shortest contact between those is H–H at 2.03 Å. Between atoms other than H it is C–O at 3.29 Å.", "The magnetic order is undecided, since the lowest states are too close to rank with confidence.", "The band gap runs from the top of the valence bands at the zone-boundary point k = (0.5, 0, 0) in the majority spin to the bottom of the conduction bands at the zone-boundary point k = (0.5, 0, 0.5) in the other. The least direct gap within one spin lies at the zone-boundary point k = (0.5, −0.5, 0). Here k is in the reciprocal axes of the conventional cell."]}, "run_times": {"relaxation_and_ground_state": ["The learned potential PET-MAD, first guess at the structure, which DFT may not use (53 atoms): 23 s on 4 vCPUs (Intel Xeon).", "r²SCAN+rVV10 single point, 20 runs: from 10 s (53 atoms, 24 k-points, light settings) to 56 s (106 atoms, 30 k-points, spin-polarised, light settings) on 16 vCPUs (AMD EPYC), summing to 7.2 min.", "r²SCAN+rVV10 relaxation, 9 runs (spin-polarised): from 13 s (53 atoms, 16 k-points, 2 steps) to 2.1 min (106 atoms, 12 k-points, 21 steps) on 16 vCPUs (AMD EPYC), summing to 8.7 min.", "r²SCAN+rVV10 single point with band energies, 2 runs (53 atoms, 96 k-points, spin-polarised): 59 s (bands at 21 k-points) and 62 s (bands at 68 k-points) on 16 vCPUs (AMD EPYC).", "Together these used 4.8 vCPU-hours."]}}